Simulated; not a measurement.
{"formula": "La8RuAl2", "space_group": "C2/m", "property": "Bader charges", "method": {"name": "r²SCAN, with Bader's analysis of the density", "program": "our DFT code", "known_error": "In our tests on over 100 crystals, our DFT code's and VASP's mean charges of an element differed by 0.01 e in the median, and by about 0.3 e at most, in perchlorates, where our DFT code's match a calculation with all the electrons."}, "notes": ["Sites are numbered by element in the order of the structure's list, and are given only where an element's atoms differ by 0.05 e or more.", "A Bader charge is not an oxidation state: in a salt it's usually smaller, and in an alloy it also counts how the atoms share the space.", "Our own script averages the atoms' charges, and gives any maximum of the density on a bond between two like atoms of a non-metal or metalloid to those atoms.", "Electrons between the atoms, as in an electride, count as an atom's unless the density has a maximum there."], "structure": {"cell": {"a": 18.664, "b": 5.504, "c": 6.978, "beta": 111.14}, "sites": [["La", "4i", 0.0929, 0, 0.4027], ["La", "4i", 0.15, 0, 0.9225], ["La", "4i", 0.2888, 0, 0.7482], ["La", "4i", 0.4954, 0, 0.2174], ["Ru", "2a", 0, 0, 0], ["Al", "4i", 0.3237, 0, 0.3116]], "relaxed_in": "r²SCAN", "starting_structure": "a calculated one from the Alexandria database"}, "values": {"mean_charges_e": {"La": 0.68, "Ru": -2.11, "Al": -1.68}, "charges_of_unlike_sites_e": {"La1": 0.59, "La2": 0.75, "La3": 0.73, "La4": 0.67}, "mean_basin_volumes_Å3": {"La": 28.8, "Ru": 31.6, "Al": 36.1}}, "ground_state": {"method": "r²SCAN", "program": "our DFT code", "energy_above_hull_meV_per_atom": 39, "magnetic_order": "none"}, "run_times": {"this_property": ["Our DFT code, r²SCAN single point with Bader charges (11 atoms, 315 k-points): 20 s on 16 vCPUs (AMD EPYC)."]}}